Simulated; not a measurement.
{"series": "A free film of polar orthorhombic (Pca2₁) ZrO2 with (100) faces, 6 layers of cations thick, at its crystal's own lattice, with n × (HCl taken up) on each face of the cell", "what_changes": "the number n", "about": "These values are gathered from the members' own records, and the series may have further members that aren't given here. A pair of members is compared in the methods that have both. The methods disagree on it if two put it in opposite orders, each by more than any stated margin, and it's otherwise too close to tell if one is within that margin. Signs are counted likewise. A percentage is null where the mean size is within the margin. Agreement between methods doesn't show that they're right.", "quantities": [{"quantity": "the mean surface energy of its two faces, against free HCl at 0 K, in J/m²", "methods_and_checks": ["Single points, in VASP unless another code is named, on r²SCAN+rVV10 structures that the learned potential PET-MAD searched, at 0 K with static nuclei. One-shot HSE06 is HSE06's energy and levels on r²SCAN+rVV10's orbitals, without self-consistency. It hasn't been checked against measurements. A search with twice the effort, from another seed, found a lower form, by over 0.02 J/m², in 3 of 34 films with an ending or moved ions that keep their phase. The largest gain was 0.09 J/m², or 8% of their mean surface energy. The records give the forms so found, but a film with no such start may have missed as much."], "members": [{"member": "n = 1", "note": "The bare film that its change counts from is only metastable, 0.03 J/m² over one that has left the phase, in r²SCAN+rVV10.", "r²SCAN+rVV10": 0.691, "r²SCAN": 0.573, "PBEsol": 0.473, "LDA": 0.443, "one-shot HSE06": 0.532, "HSE06": 0.529}, {"member": "n = 2", "note": "The bare film that its change counts from is only metastable, 0.03 J/m² over one that has left the phase, in r²SCAN+rVV10.", "r²SCAN+rVV10": -0.094, "r²SCAN": -0.07, "PBEsol": -0.122, "LDA": -0.419, "one-shot HSE06": -0.009, "HSE06": -0.013}], "agreement": {"margin": 0.02, "all methods": {"on_each_member's_sign": {"agree": 1, "disagree": 0, "too_close_to_tell": 1}, "on_each_pair's_order": {"agree": 1, "disagree": 0}}, "r²SCAN against r²SCAN+rVV10": {"on_each_member's_sign": {"agree": 2, "disagree": 0}, "on_each_pair's_order": {"agree": 1, "disagree": 0}, "mean_difference": -0.047, "mean_absolute_difference_as_percent_of_the_mean_size": 18.1, "mean_absolute_difference_in_changes_between_members_as_percent_of_their_mean_size": 18.1}, "PBEsol against r²SCAN+rVV10": {"on_each_member's_sign": {"agree": 2, "disagree": 0}, "on_each_pair's_order": {"agree": 1, "disagree": 0}, "mean_difference": -0.123, "mean_absolute_difference_as_percent_of_the_mean_size": 31.3, "mean_absolute_difference_in_changes_between_members_as_percent_of_their_mean_size": 24.2}, "LDA against r²SCAN+rVV10": {"on_each_member's_sign": {"agree": 2, "disagree": 0}, "on_each_pair's_order": {"agree": 1, "disagree": 0}, "mean_difference": -0.286, "mean_absolute_difference_as_percent_of_the_mean_size": 73.0, "mean_absolute_difference_in_changes_between_members_as_percent_of_their_mean_size": 9.8}, "one-shot HSE06 against r²SCAN+rVV10": {"on_each_member's_sign": {"agree": 1, "disagree": 0, "too_close_to_tell": 1}, "on_each_pair's_order": {"agree": 1, "disagree": 0}, "mean_difference": -0.037, "mean_absolute_difference_as_percent_of_the_mean_size": 31.1, "mean_absolute_difference_in_changes_between_members_as_percent_of_their_mean_size": 31.1}, "HSE06 against r²SCAN+rVV10": {"on_each_member's_sign": {"agree": 1, "disagree": 0, "too_close_to_tell": 1}, "on_each_pair's_order": {"agree": 1, "disagree": 0}, "mean_difference": -0.0405, "mean_absolute_difference_as_percent_of_the_mean_size": 31.0, "mean_absolute_difference_in_changes_between_members_as_percent_of_their_mean_size": 31.0}}}, {"quantity": "the film's energy over the compound's usual crystal, against free HCl at 0 K, in meV per cation", "methods_and_checks": ["Single points, in VASP unless another code is named, on r²SCAN+rVV10 structures that the learned potential PET-MAD searched, at 0 K with static nuclei. One-shot HSE06 is HSE06's energy and levels on r²SCAN+rVV10's orbitals, without self-consistency. It hasn't been checked against measurements. A search with twice the effort, from another seed, found a lower form, by over 0.02 J/m², in 3 of 34 films with an ending or moved ions that keep their phase. The largest gain was 0.09 J/m², or 8% of their mean surface energy. The records give the forms so found, but a film with no such start may have missed as much."], "members": [{"member": "n = 1", "note": "The bare film that its change counts from is only metastable, 0.03 J/m² over one that has left the phase, in r²SCAN+rVV10.", "r²SCAN+rVV10": 219.6, "r²SCAN": 203.4, "PBEsol": 178.8, "LDA": 158.7, "one-shot HSE06": 204.9, "HSE06": 204.4}, {"member": "n = 2", "note": "The bare film that its change counts from is only metastable, 0.03 J/m² over one that has left the phase, in r²SCAN+rVV10.", "r²SCAN+rVV10": 9.5, "r²SCAN": 31.2, "PBEsol": 19.5, "LDA": -72.2, "one-shot HSE06": 59.9, "HSE06": 59.2}], "agreement": {"margin": 3.0, "all methods": {"on_each_member's_sign": {"agree": 1, "disagree": 1}, "on_each_pair's_order": {"agree": 1, "disagree": 0}}, "r²SCAN against r²SCAN+rVV10": {"on_each_member's_sign": {"agree": 2, "disagree": 0}, "on_each_pair's_order": {"agree": 1, "disagree": 0}, "mean_difference": 2.75, "mean_absolute_difference_as_percent_of_the_mean_size": 16.5, "mean_absolute_difference_in_changes_between_members_as_percent_of_their_mean_size": 18.0}, "PBEsol against r²SCAN+rVV10": {"on_each_member's_sign": {"agree": 2, "disagree": 0}, "on_each_pair's_order": {"agree": 1, "disagree": 0}, "mean_difference": -15.4, "mean_absolute_difference_as_percent_of_the_mean_size": 22.2, "mean_absolute_difference_in_changes_between_members_as_percent_of_their_mean_size": 24.2}, "LDA against r²SCAN+rVV10": {"on_each_member's_sign": {"agree": 1, "disagree": 1}, "on_each_pair's_order": {"agree": 1, "disagree": 0}, "mean_difference": -71.3, "mean_absolute_difference_as_percent_of_the_mean_size": 62.2, "mean_absolute_difference_in_changes_between_members_as_percent_of_their_mean_size": 9.9}, "one-shot HSE06 against r²SCAN+rVV10": {"on_each_member's_sign": {"agree": 2, "disagree": 0}, "on_each_pair's_order": {"agree": 1, "disagree": 0}, "mean_difference": 17.9, "mean_absolute_difference_as_percent_of_the_mean_size": 28.4, "mean_absolute_difference_in_changes_between_members_as_percent_of_their_mean_size": 31.0}, "HSE06 against r²SCAN+rVV10": {"on_each_member's_sign": {"agree": 2, "disagree": 0}, "on_each_pair's_order": {"agree": 1, "disagree": 0}, "mean_difference": 17.3, "mean_absolute_difference_as_percent_of_the_mean_size": 28.3, "mean_absolute_difference_in_changes_between_members_as_percent_of_their_mean_size": 30.9}}}, {"quantity": "the film's gap, in eV", "methods_and_checks": ["Single points, in VASP unless another code is named, on r²SCAN+rVV10 structures that the learned potential PET-MAD searched, at 0 K with static nuclei. One-shot HSE06 is HSE06's energy and levels on r²SCAN+rVV10's orbitals, without self-consistency. The crystals' ionisation energies in HSE06, one-shot or self-consistent, against 9 from photoemission on oxides and GaN: 7% off on average (our mark is 10%), and 3 are too large in size; the changes between them are 71% off (mark 50%), and 24 of 27 go the right way. This missed our marks. A search with twice the effort, from another seed, found a lower form, by over 0.02 J/m², in 3 of 34 films with an ending or moved ions that keep their phase. The largest gain was 0.09 J/m², or 8% of their mean surface energy. The records give the forms so found, but a film with no such start may have missed as much. With hydrogen on the faces, the levels depend on which of several nearly tied arrangements is lowest. In 33 of our first 94 watered films with several forms, those within 0.1 eV of each other differed by over 0.5 eV in the vacuum's step, and by up to 1.9 eV, or 30% of an ionisation energy. One-shot gaps are wider than self-consistent ones by 10% in TiO2, 32% in CeO2, and within 5% of them in our other compounds that had both."], "members": [{"member": "n = 1", "note": "The bare film that its change counts from is only metastable, 0.03 J/m² over one that has left the phase, in r²SCAN+rVV10.", "r²SCAN+rVV10": 3.88, "one-shot HSE06": 5.02, "HSE06": 4.89}, {"member": "n = 2", "note": "The bare film that its change counts from is only metastable, 0.03 J/m² over one that has left the phase, in r²SCAN+rVV10.", "r²SCAN+rVV10": 3.57, "one-shot HSE06": 4.69, "HSE06": 4.55}], "agreement": {"margin": 0.05, "all methods": {"on_each_member's_sign": {"agree": 2, "disagree": 0}, "on_each_pair's_order": {"agree": 1, "disagree": 0}}, "one-shot HSE06 against r²SCAN+rVV10": {"on_each_member's_sign": {"agree": 2, "disagree": 0}, "on_each_pair's_order": {"agree": 1, "disagree": 0}, "mean_difference": 1.13, "mean_absolute_difference_as_percent_of_the_mean_size": 30.3, "mean_absolute_difference_in_changes_between_members_as_percent_of_their_mean_size": 6.5}, "HSE06 against r²SCAN+rVV10": {"on_each_member's_sign": {"agree": 2, "disagree": 0}, "on_each_pair's_order": {"agree": 1, "disagree": 0}, "mean_difference": 0.995, "mean_absolute_difference_as_percent_of_the_mean_size": 26.7, "mean_absolute_difference_in_changes_between_members_as_percent_of_their_mean_size": 9.7}}}, {"quantity": "the crystal's ionisation energy through the film's faces, as their mean, in eV", "methods_and_checks": ["Single points, in VASP unless another code is named, on r²SCAN+rVV10 structures that the learned potential PET-MAD searched, at 0 K with static nuclei. One-shot HSE06 is HSE06's energy and levels on r²SCAN+rVV10's orbitals, without self-consistency. The crystals' ionisation energies in HSE06, one-shot or self-consistent, against 9 from photoemission on oxides and GaN: 7% off on average (our mark is 10%), and 3 are too large in size; the changes between them are 71% off (mark 50%), and 24 of 27 go the right way. This missed our marks. A search with twice the effort, from another seed, found a lower form, by over 0.02 J/m², in 3 of 34 films with an ending or moved ions that keep their phase. The largest gain was 0.09 J/m², or 8% of their mean surface energy. The records give the forms so found, but a film with no such start may have missed as much. With hydrogen on the faces, the levels depend on which of several nearly tied arrangements is lowest. In 33 of our first 94 watered films with several forms, those within 0.1 eV of each other differed by over 0.5 eV in the vacuum's step, and by up to 1.9 eV, or 30% of an ionisation energy. One-shot gaps are wider than self-consistent ones by 10% in TiO2, 32% in CeO2, and within 5% of them in our other compounds that had both."], "members": [{"member": "n = 1", "note": "The bare film that its change counts from is only metastable, 0.03 J/m² over one that has left the phase, in r²SCAN+rVV10.", "r²SCAN+rVV10": 8.44, "one-shot HSE06": 9.18, "HSE06": 9.19}, {"member": "n = 2", "note": "The bare film that its change counts from is only metastable, 0.03 J/m² over one that has left the phase, in r²SCAN+rVV10.", "r²SCAN+rVV10": 8.83, "one-shot HSE06": 9.58, "HSE06": 9.6}], "agreement": {"margin": 0.05, "all methods": {"on_each_member's_sign": {"agree": 2, "disagree": 0}, "on_each_pair's_order": {"agree": 1, "disagree": 0}}, "one-shot HSE06 against r²SCAN+rVV10": {"on_each_member's_sign": {"agree": 2, "disagree": 0}, "on_each_pair's_order": {"agree": 1, "disagree": 0}, "mean_difference": 0.745, "mean_absolute_difference_as_percent_of_the_mean_size": 8.6, "mean_absolute_difference_in_changes_between_members_as_percent_of_their_mean_size": 2.6}, "HSE06 against r²SCAN+rVV10": {"on_each_member's_sign": {"agree": 2, "disagree": 0}, "on_each_pair's_order": {"agree": 1, "disagree": 0}, "mean_difference": 0.76, "mean_absolute_difference_as_percent_of_the_mean_size": 8.8, "mean_absolute_difference_in_changes_between_members_as_percent_of_their_mean_size": 5.1}}}, {"quantity": "the energy of the change from the bare film, against free HCl at 0 K, in eV for each (HCl taken up)", "methods_and_checks": ["Single points, in VASP unless another code is named, on r²SCAN+rVV10 structures that the learned potential PET-MAD searched, at 0 K with static nuclei. One-shot HSE06 is HSE06's energy and levels on r²SCAN+rVV10's orbitals, without self-consistency. It hasn't been checked against measurements. A search with twice the effort, from another seed, found a lower form, by over 0.02 J/m², in 3 of 34 films with an ending or moved ions that keep their phase. The largest gain was 0.09 J/m², or 8% of their mean surface energy. The records give the forms so found, but a film with no such start may have missed as much."], "members": [{"member": "n = 1", "note": "The bare film that its change counts from is only metastable, 0.03 J/m² over one that has left the phase, in r²SCAN+rVV10.", "r²SCAN+rVV10": -1.728, "r²SCAN": -1.497, "PBEsol": -1.581, "LDA": -2.079, "one-shot HSE06": -1.35, "HSE06": -1.356}, {"member": "n = 2", "note": "The bare film that its change counts from is only metastable, 0.03 J/m² over one that has left the phase, in r²SCAN+rVV10.", "r²SCAN+rVV10": -1.494, "r²SCAN": -1.265, "PBEsol": -1.268, "LDA": -1.732, "one-shot HSE06": -1.11, "HSE06": -1.114}], "agreement": {"margin": 0.03, "all methods": {"on_each_member's_sign": {"agree": 2, "disagree": 0}, "on_each_pair's_order": {"agree": 1, "disagree": 0}}, "r²SCAN against r²SCAN+rVV10": {"on_each_member's_sign": {"agree": 2, "disagree": 0}, "on_each_pair's_order": {"agree": 1, "disagree": 0}, "mean_difference": 0.23, "mean_absolute_difference_as_percent_of_the_mean_size": 14.3, "mean_absolute_difference_in_changes_between_members_as_percent_of_their_mean_size": 0.9}, "PBEsol against r²SCAN+rVV10": {"on_each_member's_sign": {"agree": 2, "disagree": 0}, "on_each_pair's_order": {"agree": 1, "disagree": 0}, "mean_difference": 0.186, "mean_absolute_difference_as_percent_of_the_mean_size": 11.6, "mean_absolute_difference_in_changes_between_members_as_percent_of_their_mean_size": 33.8}, "LDA against r²SCAN+rVV10": {"on_each_member's_sign": {"agree": 2, "disagree": 0}, "on_each_pair's_order": {"agree": 1, "disagree": 0}, "mean_difference": -0.295, "mean_absolute_difference_as_percent_of_the_mean_size": 18.3, "mean_absolute_difference_in_changes_between_members_as_percent_of_their_mean_size": 48.3}, "one-shot HSE06 against r²SCAN+rVV10": {"on_each_member's_sign": {"agree": 2, "disagree": 0}, "on_each_pair's_order": {"agree": 1, "disagree": 0}, "mean_difference": 0.381, "mean_absolute_difference_as_percent_of_the_mean_size": 23.6, "mean_absolute_difference_in_changes_between_members_as_percent_of_their_mean_size": 2.6}, "HSE06 against r²SCAN+rVV10": {"on_each_member's_sign": {"agree": 2, "disagree": 0}, "on_each_pair's_order": {"agree": 1, "disagree": 0}, "mean_difference": 0.376, "mean_absolute_difference_as_percent_of_the_mean_size": 23.3, "mean_absolute_difference_in_changes_between_members_as_percent_of_their_mean_size": 3.4}}}, {"quantity": "the mean surface stress, in N/m", "methods_and_checks": ["Single points, in VASP unless another code is named, on r²SCAN+rVV10 structures that the learned potential PET-MAD searched, at 0 K with static nuclei. One-shot HSE06 is HSE06's energy and levels on r²SCAN+rVV10's orbitals, without self-consistency. It hasn't been checked against measurements. A search with twice the effort, from another seed, found a lower form, by over 0.02 J/m², in 3 of 34 films with an ending or moved ions that keep their phase. The largest gain was 0.09 J/m², or 8% of their mean surface energy. The records give the forms so found, but a film with no such start may have missed as much."], "members": [{"member": "n = 1", "note": "The bare film that its change counts from is only metastable, 0.03 J/m² over one that has left the phase, in r²SCAN+rVV10.", "r²SCAN+rVV10": -2.04}, {"member": "n = 2", "note": "The bare film that its change counts from is only metastable, 0.03 J/m² over one that has left the phase, in r²SCAN+rVV10.", "r²SCAN+rVV10": -4.6}]}, {"quantity": "the polar shift in the film's middle, as a percentage of the crystal's", "methods_and_checks": ["Single points, in VASP unless another code is named, on r²SCAN+rVV10 structures that the learned potential PET-MAD searched, at 0 K with static nuclei. One-shot HSE06 is HSE06's energy and levels on r²SCAN+rVV10's orbitals, without self-consistency. It hasn't been checked against measurements. A search with twice the effort, from another seed, found a lower form, by over 0.02 J/m², in 3 of 34 films with an ending or moved ions that keep their phase. The largest gain was 0.09 J/m², or 8% of their mean surface energy. The records give the forms so found, but a film with no such start may have missed as much. With hydrogen on the faces, the levels depend on which of several nearly tied arrangements is lowest. In 33 of our first 94 watered films with several forms, those within 0.1 eV of each other differed by over 0.5 eV in the vacuum's step, and by up to 1.9 eV, or 30% of an ionisation energy."], "members": [{"member": "n = 1", "note": "The bare film that its change counts from is only metastable, 0.03 J/m² over one that has left the phase, in r²SCAN+rVV10.", "r²SCAN+rVV10": 94.0}, {"member": "n = 2", "note": "The bare film that its change counts from is only metastable, 0.03 J/m² over one that has left the phase, in r²SCAN+rVV10.", "r²SCAN+rVV10": 94.0}]}]}